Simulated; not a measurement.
{"formula": "SmAsO4", "space_group": "I4_1/amd", "property": "large polarons", "method": {"name": "r²SCAN, by Fröhlich's model and Feynman's solution of it, from the band masses, the Born charges and the vibrations at Γ", "program": "our DFT code", "known_error": "In our tests on six simple semiconductors and halides, the electrons' coupling lay within 20% of the value that follows from measurements in five (listed by Devreese, arXiv:cond-mat/0004497) and was half of it in CuCl (whose measured phonon we took from memory), and holes, edges of d or f bands and compounds of Pb, Bi or Po weren't tested; none of those tests used our PAW files with 4f in the core."}, "notes": ["Spin–orbit coupling is left out. Where an edge is made of the levels of As, other than s levels, it can change that carrier's mass severalfold, and the other values change with the mass.", "With 4f held in the core, the band edges are those of the other electrons, and the real crystal may have a 4f level between them.", "Masses are in electron masses, at the polar phonons' energy from each band edge, and α is the Fröhlich coupling. The model leaves out short-range forces, which can trap a carrier whatever its α.", "Here k is in the reciprocal vectors of the cell that is given.", "The remaining notes are on the crystal's structure and ground state.", "Sm is calculated as trivalent, with its 4f electrons held in the core, so their moment and levels are left out. Its PAW file is pslibrary's, regenerated with an added f projector that was set by agreement with VASP.", "Sm's empty 4f level may really lie below the conduction band, and narrow the gap.", "The gap in r²SCAN is usually too narrow, unless a real 4f level lies inside it."], "caution": "Some of these results are doubtful; see the notes after them.", "values": {"electron_frohlich_coupling": 2.01, "electron_polaron_binding_meV": 124, "electron_polaron_mass_m_e": 0.69, "hole_frohlich_coupling": null, "hole_polaron_binding_meV": null, "hole_polaron_mass_m_e": null, "mean_longitudinal_polar_phonon_meV": 60}, "structure": {"origin_choice": 2, "cell": {"a": 7.204, "c": 6.389}, "sites": [["Sm", "4a", 0, 0.75, 0.125], ["As", "4b", 0, 0.25, 0.375], ["O", "16h", 0, 0.0706, 0.2048]], "relaxed_in": "r²SCAN", "starting_structure": "a calculated one from the Materials Project"}, "ground_state": {"method": "r²SCAN", "program": "our DFT code", "energy_above_hull_meV_per_atom": 0, "magnetic_order_without_4f_moments": "none"}, "notes_on_the_results": {"notes": ["ε∞ is 3.36 and ε₀ is 9.08, and 1/ε∞ − 1/ε₀, as a mean over directions, is 0.188. The longitudinal polar modes that screen most lie between 27 and 113 meV. One mean stands for them only roughly.", "Electrons, at Γ: the conductivity mass is 0.47, and α uses ⟨√m⟩² = 0.47. Summed over the polar modes, α is 2.01, and with a mean phonon of 60 meV the length √(ħ/2mω) is 11.6 Å. The polaron is bound by 124 meV, and its mass is 0.69.", "Holes, at Γ: the conductivity mass is 3.8, and α uses ⟨√m⟩² = 4.7. Summed over the polar modes, α is 6.17, and with a mean phonon of 61 meV the length √(ħ/2mω) is 3.7 Å. The polaron is bound by 425 meV, and its mass is 200. With the band's anisotropy, the coupling is taken to add to the polaron's mass as α = 8.72 would in a round band. By direction and band, the masses run from about 2.3 to 21 or more, so one mass stands for them only roughly. The polaron's binding and mass are unsure, since so strongly coupled a carrier may well trap itself and hop, which a large polaron's model doesn't describe. None of these numbers for the holes counts as a value, since in r²SCAN another valley at the zone-boundary point k = (0.5, 0, 0.5), or a flat stretch of the band, lies within 0.05 eV of their edge, and the model leaves that out."]}, "run_times": {"this_property": ["Our DFT code, r²SCAN DFPT Γ-point phonons, permittivity and Born charges with their ground state (12 atoms, 4×4×4 k-mesh): 97 s on 16 vCPUs (AMD EPYC).", "Our DFT code, r²SCAN single point with band energies, 3 runs (12 atoms, 4×4×4 k-mesh): from 9 s (bands at 23 k-points) to 11 s (bands at 49 k-points) on 4 vCPUs (AMD EPYC), summing to 29 s.", "Together these used 28 vCPU-minutes."]}}